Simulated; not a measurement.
{"formula": "GaAl3As4", "space_group": "P-43m", "property": "phonon-limited carrier mobility", "of": {"carriers": "holes"}, "method": {"name": "Iterated Boltzmann equation with all phonons and electron–phonon matrix elements in PBEsol at the structure given, dipoles and quadrupoles included, on bands that our own script fitted to HSE06's, with spin–orbit coupling in the bands but not in the permittivities", "program": "ABINIT 10.8.3, and our DFT code for HSE06's bands", "known_error": "It leaves out defects, dopants and two-phonon scattering, and in our tests on ten mobilities it gave 0.7 to 3.2 times the measured value, and typically 1.7 times."}, "notes": ["The mobility is the ordered model's. Order can split the bands' edges, and scattering by disorder is left out, so the disordered alloy's may be several times lower.", "The remaining notes are on the crystal's structure and ground state.", "The gap in r²SCAN is typically 20 to 30% too narrow, by our tests."], "values": {"drift_mobility_300K_cm2_per_V_s": 230, "weighted_mobility_300K_cm2_per_V_s": 180, "diffusion_coefficient_300K_cm2_per_s": 5.9, "momentum_relaxation_time_300K_fs": 71, "acoustic_branches_share_of_resistance_to_nearest_5_percent": 25, "conductivity_mass_300K_in_electron_masses": 0.54, "density_of_states_mass_of_all_valleys_300K_in_electron_masses": 0.85, "effective_density_of_states_300K_1e19_per_cm3": 2.0, "modelled_seebeck_coefficient_at_1e18_per_cm3_300K_microvolt_per_K": 420, "modelled_highest_power_factor_300K_microwatt_per_cm_K2": 19, "electronic_permittivity": 8.8, "static_permittivity": 10.8, "highest_phonon_energy_meV": 48}, "structure": {"cell": {"a": 5.677}, "sites": [["Ga", "1a", 0, 0, 0], ["Al", "3c", 0, 0.5, 0.5], ["As", "4e", 0.2504, 0.2504, 0.2504]], "relaxed_in": "r²SCAN", "starting_structure": "an ordered model of a disordered alloy, made by putting other elements into a structure from the Materials Project or the Crystallography Open Database and relaxing it with the learned potential PET-OMat"}, "ground_state": {"method": "r²SCAN", "program": "our DFT code", "energy_above_hull_meV_per_atom": 3, "magnetic_order": "none"}, "notes_on_the_results": {"notes": ["The holes lie in one valley at Γ. The band nearest the gap holds 93% of the holes, and the next bands hold the rest.", "The permittivities are PBEsol's, with its gap widened by 0.85 eV, as much as HSE06 widens it between PBEsol's edges. 1/ε∞ − 1/ε₀, together with the polar phonons' energy, sets how strongly those of long wavelength scatter. At shorter wavelengths the scattering keeps more of PBEsol's own screening.", "The Seebeck coefficient and the power factor are from a model with these carriers alone, in which the conductivity is a power of the energy, fitted to the Boltzmann equation's solution. The power factor is the highest within the doping that the model covers, at about 2 × 10¹⁹ per cm³. The model leaves out scattering by dopants, screening by their carriers, and phonon drag. In our tests on 19 samples of seven crystals, within the doping that it covers, the model gave 0.3 to 1.4 times the measured Seebeck coefficients, and typically 0.8 times. It gave 1.2 to 6 times four measured power factors. With a third as many wavevectors the power factor is 14% higher.", "With PBEsol's own bands (conductivity mass 0.58 mₑ) and electronic permittivity (10.5), the mobility would be about the same. With a third as many wavevectors for the carriers, the mobility changes by under 2%."]}, "run_times": {"this_property": ["ABINIT, PBEsol search for band valleys with its ground state (8 atoms, bands with spin–orbit coupling): 11 min on 32 vCPUs (Intel Xeon).", "ABINIT, PBEsol DFPT electron–phonon coupling with its ground state and iterative Boltzmann mobilities (8 atoms, 3×3×3 q-mesh, k-meshes up to 40×40×40 near the band edge, bands with spin–orbit coupling): 82 min on 60 vCPUs (Intel Xeon)."]}}